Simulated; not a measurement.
{"formula": "AgCu2SbS4", "space_group": "I-42m", "property": "point defect", "of": {"defect": "W on Sb's site"}, "method": {"name": "HSE06 supercell at one k-point, with the atoms held where r²SCAN left them after a search in PBEsol, and corrected for its size", "program": "VASP 6.6.1, with our DFT code for the band gap and the permittivities, and pydefect 0.10.1 for the correction", "known_error": "Twenty donors' levels were 0.13 eV from measured ones on average, but the eight deeper than 0.1 eV were 0.3 off and the worst 1.2; those tests had no host whose gap r²SCAN closes."}, "notes": ["Charges from +1 to −1 were calculated, in a supercell of 48 atoms whose images lie 10.3 Å apart. There, at one mean-value k-point, away from Γ, VASP relaxed ten defect structures with PBEsol, and then, with r²SCAN, the best at each charge that the defect held. A relaxation stops, often at its first step in the second functional, once it is predicted to gain under 4 meV more in the first or 8 meV in the second, and that gain is counted. One that runs out of steps may have up to 50 meV left. The size correction (after Kumagai and Oba) uses a static permittivity of 14.9 to 19.5 by axis, from our DFT code's perturbation theory with r²SCAN. That functional gives this crystal next to no gap, so the permittivity is a rough one, from a coarse k-mesh that avoids the points of high symmetry.", "Where W has a partly filled d or f shell, its levels are less sure, since its structures and spins come from semilocal functionals, and a hybrid too can misplace such a shell.", "A shallow level's depth isn't the hybrid's own, since the model takes its mass and permittivity from the study in r²SCAN.", "The values leave out spin–orbit coupling.", "The remaining notes are on the crystal's structure and ground state.", "r²SCAN puts Cu's and Ag's filled d levels too high, so such a compound's gap is typically 0.6 to 1.1 eV too narrow, and can close."], "caution": "Some of these results are doubtful; see the notes after them.", "values": {"host_band_gap_eV": 0.71, "stable_charges": [1, 0], "transition_levels": [{"charges": "+1/0", "above_valence_band_eV": 0.71, "below_conduction_band_eV": 0.0, "kind": "shallow donor"}]}, "structure": {"cell": {"a": 5.579, "c": 10.71}, "sites": [["Ag", "2a", 0, 0, 0], ["Cu", "4d", 0, 0.5, 0.25], ["Sb", "2b", 0, 0, 0.5], ["S", "8i", 0.2402, 0.2402, 0.3603]], "relaxed_in": "r²SCAN", "starting_structure": "a calculated one from the Alexandria database"}, "ground_state": {"method": "r²SCAN", "program": "our DFT code", "energy_above_hull_meV_per_atom": 18, "magnetic_order": "none"}, "notes_on_the_results": {"notes": ["VASP then ran HSE06 on three of the defect's structures and on the perfect cell, with the atoms held. Those are the states that were stable in r²SCAN or might become so, with any other spin that lay lowest in PBEsol but that neither of the two could hold, and the hybrid hasn't tested any other charge. The valence-band top is the perfect cell's highest level, moved by r²SCAN's step from its k-point to the true top, and the gap of 0.7 eV is HSE06's by our DFT code.", "As the Fermi level rises through the gap, the defect's charge goes from +1 to 0. (+1/0) is shallow: no deeper state of its electron was found, and a hydrogen-like model with a calculated band mass of 0.098 free-electron masses binds it by under 0.01 eV. No negative state was found to be stable in the gap (though the crossing (+1/−1) lies only 0.33 eV inside the conduction band).", "Counting from the valence-band top, the study from r²SCAN's energies, in the same gap, has (+1/0) shallow, under 0.01 eV from the conduction-band bottom by a hydrogen-like model.", "At a charge of +1, it has 4 S at 2.23 Å, where Sb had 4 S at 2.41 Å.", "With so narrow a gap in r²SCAN the bands are far from parabolic, so the band mass is rough, and so is a shallow level's depth. Only the nearest neighbours are listed, so longer bonds may be left out.", "In r²SCAN the crystal's bands meet or nearly do, so its step to the valence-band top is rough."]}, "run_times": {"this_property": ["Our DFT code, r²SCAN single point (8 atoms, 75 k-points): 9 s on 4 vCPUs (AMD EPYC).", "Our DFT code, HSE06 single point with band energies, 2 runs (8 atoms, 5×5×5 k-mesh): 37 s (bands at 2 k-points) and 1.8 min (bands at 3 k-points) on 16 vCPUs (AMD EPYC).", "Our DFT code, HSE06 single point (8 atoms, 5×5×5 k-mesh): 39 s on 16 vCPUs (AMD EPYC).", "Our DFT code, r²SCAN single point with band energies (8 atoms, 147 k-points, bands at 4 k-points): 6 s on 4 vCPUs (AMD EPYC 9R45).", "Our DFT code, r²SCAN DFPT permittivity and Born charges with their ground state (8 atoms, 75 k-points): 9.4 min on 4 vCPUs (Intel Xeon 6975P-C).", "Our DFT code, r²SCAN DFPT Γ-point phonons with their ground state (8 atoms, 75 k-points): 47 min on 4 vCPUs (Intel Xeon Platinum 8259CL).", "pydefect, finite-size charge corrections, 12 runs: 2 to 3 s each on 4 vCPUs (AMD EPYC), summing to 26 s.", "Its runs, timed or not, include those on the perfect crystal, and the semilocal search for the defect's structures."]}}